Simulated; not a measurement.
{"formula": "Ca2RhVO6", "space_group": "P2_1/c", "property": "band gap under pressure", "method": {"name": "r²SCAN, from cells of slightly less and more volume with the shape and atoms relaxed, at 0 K", "program": "dft", "known_error": "In our tests of r²SCAN on nine mostly stiff crystals without moments, the gap's dE/d ln V was on average 1.0 eV from the measured one and its dE/dP 7 meV per GPa, though a soft crystal's error per GPa can be many times that."}, "caution": "Some of these results are doubtful; see the notes after them.", "values": {"gap_slope_with_pressure_meV_per_GPa": 4.2, "gap_slope_with_log_volume_eV": -0.83, "least_direct_gap_slope_with_log_volume_eV": -1.02, "hydrostatic_bulk_modulus_GPa": 196}, "structure": {"cell": {"a": 5.304, "b": 5.432, "c": 9.218, "beta": 124.94}, "sites": [["Ca", "4e", 0.2372, 0.0518, 0.7489], ["Rh", "2a", 0, 0, 0], ["V", "2d", 0.5, 0, 0.5], ["O", "4e", 0.1717, 0.1963, 0.4588], ["O", "4e", 0.2617, 0.7158, 0.4557], ["O", "4e", 0.3425, 0.0188, 0.2596]], "relaxed_in": "r²SCAN", "starting_structure": "a calculated one from the Alexandria database"}, "ground_state": {"method": "r²SCAN", "program": "dft", "energy_above_hull_meV_per_atom": 62, "band_gap_eV": 0.61, "magnetic_order": "none"}, "notes_on_the_results": {"notes": ["With 2% less and more volume (steps of 0.02 in ln V), and the shape and atoms relaxed, the pressure changes by +4.10 and −3.75 GPa, which is a bulk modulus of 196 GPa. Each 1% of volume changes a by 0.35%, b by 0.32% and c by 0.34%, and the angles too.", "The r²SCAN gap changes by +15 meV when squeezed and by −18 meV when stretched, so dE/d ln V is −0.83 eV and dE/dP is 4.2 meV per GPa.", "The least direct gap changes by +21 meV when squeezed and by −20 meV when stretched, so its dE/d ln V is −1.02 eV and its dE/dP is 5.2 meV per GPa.", "A slope of under 1 eV in the volume is within the method's error, so even its sign is unsure.", "The remaining notes are on the crystal's structure and ground state.", "In our tests on compounds of Rh, Ir, Pd, Pt or Au with oxygen or a halogen, so narrow a gap in r²SCAN was typically 45 to 65% narrower than HSE06's, which may itself be too wide."]}, "run_times": {"this_property": ["r²SCAN relaxation in a fixed cell, 9 runs (20 atoms, 200 k-points): from 10 s (1 step) to 36 s (4 steps) on 16 vCPUs (Intel Xeon), summing to 4.0 min.", "r²SCAN single point with band energies, 3 runs (20 atoms, 96 k-points): from 12 s (bands at 58 k-points) to 16 s (bands at 57 k-points) on 16 vCPUs (Intel Xeon), summing to 43 s.", "Together these used 76 vCPU-minutes."]}}